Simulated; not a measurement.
{"formula": "TaAu3", "space_group": "P-6m2", "property": "optical response and colour of a metal", "method": {"name": "r²SCAN", "program": "dft", "known_error": "In our tests on 21 metals, its reflectance near 633 nm missed the measured one by 4 percentage points in the median, but by 19 to 28 in copper, TiN and AuAl₂, and in an earlier test by 38 in VN."}, "notes": ["The spectrum is that of independent particles, without local fields or spin–orbit coupling. The free electrons' damping isn't calculated, but taken as 0.1 eV. The transitions between bands are smeared by 0.1 eV, and their lifetimes, which would smooth peaks and dips, are left out.", "A reflectance is a flat surface's at normal incidence, and the colour is that of its mirror reflection in daylight. They and ε are means over polarisations. The film is free-standing and has that mean ε, and the sunlight is AM1.5G. The sphere is far smaller than the wavelength, and a value for a range is a mean over photon energy.", "r²SCAN puts the filled d bands of Au too high, so any transitions from them begin too low, in a true metal by some tenths of an eV.", "The lowest plasmon is taken as the first energy at which ε₁ rises through zero with an ε₂ under 2, or under 5 if that zero is sharp. The strongest peak of energy loss can lie far higher. Over 8 eV ε₁ often grazes zero, so the plasmon can be many eV wide, and another zero could have counted. Its energy hasn't been tested against measurement."], "caution": "The crystal's structure or ground state is in some doubt; see the notes after the results.", "values": {"unscreened_plasma_energy_of_free_electrons_eV": 5.65, "least_unscreened_plasma_energy_over_polarisations_eV": 4.61, "polarisation_of_plasmon_and_onset": "across c", "lowest_plasmon_eV": 12.01, "interband_onset_eV": null, "reflectance_percent": {"450 nm": 54, "550 nm": 67, "633 nm": 70, "650 nm": 70}, "permittivity_at_633_nm": {"ε1": -15, "ε2": 25}, "interband_ε2": {"0.5 eV": 20, "0.75 eV": 38, "1 eV": 41, "1.25 eV": 43, "1.5 eV": 50, "2 eV": 23, "3 eV": 8.7, "5 eV": 7.7}, "plasmonic_quality_−ε1/ε2_at_633_nm": 0.62, "colour_CIELAB": {"L*": 85, "a*": -1, "b*": 11, "C*": 11}, "sunlight_absorbed_by_an_opaque_piece_percent": 35, "daylight_through_a_10_nm_film_percent": 22, "width_of_hyperbolic_range_eV": 0.0, "absorption_of_a_small_sphere_in_water_um2_per_um3": {"400 to 700 nm": 18, "700 to 1350 nm": 3.3}, "mean_interband_ε2_from_800_to_2500_nm": 40}, "structure": {"cell": {"a": 2.941, "c": 9.42}, "sites": [["Ta", "1a", 0, 0, 0], ["Au", "1b", 0, 0, 0.5], ["Au", "2h", "1/3", "2/3", 0.2419]], "relaxed_in": "r²SCAN", "starting_structure": "a calculated one from the Alexandria database"}, "ground_state": {"method": "r²SCAN", "program": "dft", "energy_above_hull_meV_per_atom": 63, "magnetic_order": "none"}, "notes_on_the_results": {"notes": ["The free electrons' plasma energy is 5.65 eV (6.1 across c and 4.6 along c). The plasmon is given for light polarised across c, where the crystal conducts best. That polarisation's ε₁ first rises through zero at 1.08 eV, but with an ε₂ of 42 that is too damped to count as a plasmon. The lowest zero that is sharp, or has little loss, is the plasmon at 12.01 eV.", "Up to 8 eV, the mean ε₂ of the transitions between bands has local peaks of 51 at 1.4 eV, 12 at 3.8 eV and 8.9 at 5.3 eV. For light polarised across c, the ε₂ of the transitions between bands is already over 1 at 0.3 eV, the lowest energy that is looked at, so no onset is given. A clear window, in which it stays under 1 just above the plasmon, is looked for only where the plasmon lies under 5 eV.", "At 633 nm, depending on the polarisation, it reflects 72% across c and 65% along c, a contrast of 7 points.", "Between 0.5 and 5 eV, a small sphere of it in water absorbs with its most prominent peak at 4.48 eV, where its cross-section for each volume is 62 μm² per μm³ and ε is −0.40 + 6.1i for the polarisation that absorbs most. The sphere's plasmon needs ε₁ near −3.5 and a small ε₂.", "From 4.52 eV to 5.91 eV, ε₁ is negative for one polarisation and positive for another, and that is the widest of several such stretches. But to count as hyperbolic it has to be larger in size than ε₂ in both, and no such range is 0.05 eV wide. Within that stretch it comes nearest at 5.68 eV, where ε is −2.0 + 6.6i across c and 1.7 + 8.7i along c.", "The remaining notes are on the crystal's structure and ground state.", "Another structure of this formula, one from Alexandria in space group P4/mmm, lies 61 meV per atom below the crystal."]}, "run_times": {"this_property": ["r²SCAN single point with independent-particle optics (4 atoms, 1,125 k-points, 63 bands, k·p interpolation between the k-points): 53 s on 4 vCPUs (Intel Xeon)."]}}